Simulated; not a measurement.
{"formula": "Sb(HF2)F4", "space_group": "C2/m", "property": "electric field gradients and quadrupole couplings", "method": {"name": "r²SCAN+rVV10", "program": "dft", "known_error": "In our tests on 74 crystals, 83 quadrupole couplings of various elements lay typically 10% from the measured ones, and within 25% four times in five, though small ones can be far off."}, "notes": ["The gradients are for atoms at rest. Vzz is the tensor's principal value of largest size. A coupling is the size of eQVzz/h, for the isotope's tabulated quadrupole moment Q (Stone, IAEA, INDC(NDS)-0833, 2021). A site's number counts its element's sites in the structure's order.", "Spin–orbit coupling is left out, which can move the gradients at and beside Sb. In our tests it moved some heavy elements' by next to nothing, and Bi's in Bi₂Se₃ by over half.", "Our tests had no ²H.", "The remaining notes are on the crystal's structure and ground state.", "The gap of a halide in r²SCAN+rVV10 is typically 25 to 35% too narrow, by our tests."], "structure": {"cell": {"a": 5.09, "b": 8.345, "c": 5.275, "beta": 114.62}, "sites": [["Sb", "2a", 0, 0, 0], ["H", "2d", 0, 0.5, 0.5], ["F", "4i", 0.4188, 0, 0.2628], ["F", "8j", 0.0671, 0.156, 0.7818]], "relaxed_in": "r²SCAN+rVV10", "starting_structure": "a calculated one from the Alexandria database"}, "values": {"sites": {"Sb": {"Vzz_1e21_V_per_m2": 26.9, "asymmetry": 0.05, "Vzz_axis": "towards a neighbouring F", "isotope": "121Sb", "quadrupole_coupling_size_MHz": 354, "highest_NQR_line_MHz": 106}, "H": {"Vzz_1e21_V_per_m2": 0.98, "asymmetry": 0.23, "isotope": "2H", "quadrupole_coupling_size_MHz": 0.068, "highest_NQR_line_MHz": 0.055}, "F1": {"Vzz_1e21_V_per_m2": 15.4, "asymmetry": 0.64}, "F2": {"Vzz_1e21_V_per_m2": 17.6, "asymmetry": 0.11}}}, "ground_state": {"method": "r²SCAN+rVV10", "program": "dft", "energy_above_hull_meV_per_atom": 9, "magnetic_order": "none"}, "notes_on_the_results": {"notes": ["By Löwdin's projections, Sb's p orbital along the axis of Vzz holds 0.48 electrons, and the two across it 0.48 each on average. These counts move charge from anions to cations, so they compare only between sites with like neighbours, and to about 0.03 electron. In our tests an imbalance of under 0.2 electron followed the gradient poorly."]}, "run_times": {"this_property": ["r²SCAN+rVV10 single point with electric field gradients (8 atoms, 360 k-points): 19 s on 4 vCPUs (Intel Xeon).", "r²SCAN+rVV10 single point (8 atoms, 360 k-points): 26 s on 4 vCPUs (Intel Xeon).", "Together these used 3.0 vCPU-minutes."]}}